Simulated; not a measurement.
{"formula": "YSc2N3", "space_group": "Immm", "property": "dielectric response", "method": {"name": "r²SCAN perturbation theory, at 0 K", "program": "dft", "known_error": "In our tests against measurements, in r²SCAN, electronic permittivities over 5, in transition metals' compounds, were typically 16% too high (12 crystals), and static ones over 40 were from 6 to 130% too high, the largest worst (8, mostly measured at room temperature)."}, "notes": ["In our tests on crystals that have gaps under 1.5 eV and no Pb or Bi, the electronic permittivity was up to 40% off.", "The indices and the reflectance, at normal incidence, hold well below the gap and above the vibrations, and the polarisability is by Clausius and Mossotti's relation. A single permittivity is a mean over directions, and the single index and the reflectance follow from the mean electronic permittivity. The principal indices are listed lowest first, and the birefringence is their spread.", "Tensors have x along a and y in the plane of a and b, and a Born tensor is that of the atom at its site's listed position, with a row for each direction of the field. An element's sites are numbered in the structure's order.", "The listed frequencies are harmonic, at Γ and transverse, with each degenerate set given once. Stability away from Γ wasn't calculated."], "caution": "Some of these results are doubtful; see the notes after them.", "values": {"static_permittivity": 99.7, "electronic_permittivity": 10.2, "ionic_permittivity": 89.5, "refractive_index": 3.19, "principal_refractive_indices": [3.157, 3.201, 3.22], "birefringence": 0.063, "reflectance_below_the_gap": 0.274, "electronic_polarisability_Å3_per_formula_unit": 13.5, "static_permittivity_tensor": [[127, 0, 0], [0, 103, 0], [0, 0, 68.8]], "electronic_permittivity_tensor": [[10.4, 0, 0], [0, 9.97, 0], [0, 0, 10.2]], "born_charges_e": [{"site": "Y", "mean": 4.47, "tensor": [[4.3, 0, 0], [0, 4.37, 0], [0, 0, 4.75]]}, {"site": "Sc", "mean": 4.12, "tensor": [[4.31, 0, 0], [0, 4.02, 0], [0, 0, 4.02]]}, {"site": "N1", "mean": -4.35, "tensor": [[-4.61, 0, 0], [0, -4.01, 0], [0, 0, -4.43]]}, {"site": "N2", "mean": -4.18, "tensor": [[-4.15, 0, 0], [0, -4.2, 0], [0, 0, -4.18]]}], "infrared_active_frequencies_cm-1": [147, 166, 196, 226, 272, 308, 402, 510, 538], "permittivity_that_each_adds": [34.8, 30.0, 2.52, 18.7, 0.72, 0.65, 1.53, 0.48, 0.18], "other_optical_frequencies_cm-1": [205, 234, 351, 453, 457, 557], "highest_polar_longitudinal_frequency_cm-1": 631}, "structure": {"cell": {"a": 3.27, "b": 4.663, "c": 9.843}, "sites": [["Y", "2a", 0, 0, 0], ["Sc", "4i", 0, 0, 0.3315], ["N", "2d", 0.5, 0, 0.5], ["N", "4j", 0.5, 0, 0.1762]], "relaxed_in": "r²SCAN", "starting_structure": "a calculated one from the Alexandria database"}, "ground_state": {"method": "r²SCAN", "program": "dft", "energy_above_hull_meV_per_atom": 62, "magnetic_order": "none"}, "notes_on_the_results": {"notes": ["The k-mesh may be coarse for the vibrations. It wasn't refined further, since a small error in their forces would change the static permittivity by under 4%.", "The least direct gap is only 0.93 eV in r²SCAN, whose gaps are usually too narrow, so the electronic permittivity and the figures that grow with it may be too large. In our tests r²SCAN's ε∞ was 7% above measurement in GaAs, but 29% in Cu₂O, whose band edge has d states.", "Of the 89.5 that the ions add to the mean permittivity, 34.8 comes from the vibration at 147 cm⁻¹ (kinetic energy 72% N and 28% Sc), 30.0 from that at 166 cm⁻¹ (72% N and 28% Sc) and 18.7 from that at 226 cm⁻¹ (80% N and 17% Y). The polar vibrations' mean frequency, weighted by what each adds and taken over inverse squares, is 168 cm⁻¹.", "The lowest optical vibration's kinetic energy is 72% N and 28% Sc, and the highest one's 100% N.", "The structure's symmetry forbids piezoelectricity.", "The remaining notes are on the crystal's structure and ground state.", "In r²SCAN, a gap as narrow as this crystal's is often half the real one, or less."]}, "run_times": {"this_property": ["r²SCAN DFPT Γ-point phonons, permittivity and Born charges with their ground state (6 atoms, 320 k-points, 2,160-point k-mesh for the density and further k-points of its own for the field's response): 1.9 min on 16 vCPUs (Intel Xeon)."]}}